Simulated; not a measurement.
{"subject": "Diffusion of one Cu adatom on Mo(110) with Ta in a quarter of its top layer", "series": ["Adatoms on Mo(110) with Ta in a quarter of its top layer, in which the adatom changes", "Cu adatoms on Mo(110), with a solute in a quarter of its top layer, in which the solute changes"], "substrate": "The cell has Mo₆₀Ta₄ and one adatom, in 10.89 × 10.89 Å at 109°, and is 22.2 Å high. It was cut from the bcc crystal (a = 3.143 Å in r²SCAN+rVV10), with close-packed rows along x, and its lowest 32 atoms are held. The added element's arrangement is a chosen model, p(2×2), and wasn't compared with others, such as mixed, clustered or misfitted ones. The clean slab was relaxed in each semilocal method, also from one random shake, which found nothing lower by over 0.02 eV. No other reconstruction was tried, whatever the real face does.", "method": {"r²SCAN+rVV10": "Plane-wave PAW in the DFT code, with a cutoff of 450 eV (the middle of a smooth one), 3 × 3 k-points centred on Γ, Gaussian smearing of 0.15 eV extrapolated to zero, and a dipole correction. Sites and saddles were run without spin, unless a test of each found a lower magnetic state. Each site and saddle is converged to 0.03 eV/Å on DFT's own forces, and each saddle's DFT curvature along its path is negative or nearly zero, unless a doubt says otherwise. Forces had an SCF tolerance of 1e-6 eV an atom, which is looser than the default. Each energy had the default, and the program's search for lower electronic states.", "PBEsol": "Converged in the same way at its own lattice constant (-0.4%), with a cutoff of 420 eV. Its points began at r²SCAN+rVV10's, and it had no search of its own for other sites or paths.", "RPBE": "Converged in the same way at its own lattice constant (+1.0%), with a cutoff of 420 eV. Its points began at r²SCAN+rVV10's, and it had no search of its own for other sites or paths.", "search": "The learned potential PET-MAD-S v1.6.0 and then PET-OMat-S v1.0.0, corrected to this case's 18 r²SCAN+rVV10 points, proposed the structures. From 14 unlike places it found 2 sites and traced 4 paths between sites, and 6 exchanges with one surface atom, of which DFT followed the lowest if it came within about 0.6 eV of the hops. Every energy here is DFT's, but which sites a saddle joins, and the stability of each point in other directions, rest on that corrected potential. An exchange that DFT didn't follow can still end far below the adatom's lowest site.", "left_out": "The energies have no zero-point or thermal part, and no spin–orbit coupling. The cell is neutral, and the surface has no defects but those named."}, "known_errors": ["No measurement on a strained, capped, alloyed or partly covered metal was compared. Against 87 measured barriers on flat faces, mostly of metals, r²SCAN+rVV10's median error is 26% (0.08 eV), more often too high than too low, which misses our mark of 20%. Between cases that share an adatom or a substrate and differ by over 0.1 eV, it has the right order in 169 of 186 pairs, with a mean error of 47% of the mean difference. The measurements have errors too, and those of different laboratories sometimes differ severalfold. On the 67 that all three have, the median errors are 25% in r²SCAN+rVV10, 26% in PBEsol and 19% in RPBE.", "Against 26 measured adsorption energies of metal atoms, nearly all on metals, r²SCAN+rVV10's median error is 26% (0.53 eV; always guessing the measured median gives 15%), and it binds too strongly in 21. That misses our mark of 10%.", "A harder search from other starts, begun on another potential, was made for 24 random cases of this sort. It changed none of 31 barriers by over 0.03 eV, and 2 more had a value in only one of the searches. Rearranged structures are only met by chance, and it met one over 0.1 eV below the usual search's lowest in 1 of those cases. In one its lowest site was 1.6 eV (20%) higher.", "In 15 random cases on flat metals, two more layers with a finer k-mesh and more vacuum changed barriers by a mean of 0.01 eV (2% of their mean size) and at most 0.03 eV, and adsorption energies by a mean of 0.04 eV (1% or less of their mean size) and at most 0.14 eV. In 1 case the larger cell gave no barrier. In one more the two cells' lowest sites were unlike structures, 2.8 eV apart.", "In 11 random cases on flat metals, a wider cell changed barriers by a mean of 0.01 eV (3% of their mean size) and at most 0.07 eV, and adsorption energies by a mean of 0.04 eV (1% of their mean size) and at most 0.11 eV. In one more the two cells' lowest sites were unlike structures, 1.1 eV apart."], "meanings": "An adsorption energy is from the clean slab and the free atom, and is negative where the atom binds. A barrier for hopping is the highest saddle on the lowest route that was found from the adatom's lowest site to a copy of it, less that site's energy. A structure counts as rearranged, and not as a site, if an atom of the slab has left its place, or if the adatom lies over 2 Å below where it would touch the slab from above (by covalent radii).", "energies_eV": {"barrier for hopping, in the easiest direction": {"r²SCAN+rVV10": 0.385, "PBEsol": 0.404, "RPBE": 0.317}, "adsorption energy": {"r²SCAN+rVV10": -3.849, "PBEsol": -3.828, "RPBE": -3.03}}, "agreement_between_methods": ["The barrier for hopping spans 0.087 eV among these 3 methods, or 24% of their mean size.", "The adsorption energy spans 0.819 eV among these 3 methods, or 23% of their mean size.", "They agree on the sign of each energy that more than one of them gives."], "rates_per_second": {"about": "At 25, 100, 250 and 400 °C, for crossing one copy of that saddle from the site that its barrier counts from, by transition-state theory with no tunnelling or recrossing. Every method takes r²SCAN+rVV10's prefactors, which treat the adatom alone, on a held slab, as a quantum harmonic oscillator. The prefactors haven't been checked against measurements, and an error of 0.1 eV in a barrier changes a rate 49-fold at 25 °C and 5.6-fold at 400 °C.", "hopping, in the easiest direction": {"prefactor": "1.5e12, 1.5e12, 1.5e12, 1.5e12 (from vibrations of 1.4, 3.2 and 5.3 THz at the site, and 3.0 and 5.6 THz across the saddle)", "r²SCAN+rVV10": "4.5e5, 9.2e6, 2.9e8, 1.9e9", "PBEsol": "2.2e5, 5.1e6, 1.9e8, 1.4e9", "RPBE": "6.4e6, 7.7e7, 1.3e9, 6.2e9", "fastest_over_slowest": "30, 15, 6.9, 4.5"}}, "routes_in_r²SCAN+rVV10": {"barrier for hopping, in the easiest direction": "Routes of this height span the whole plane. On the corrected potential one of them has 2 moves, of 3.0 and 2.4 Å, and advances by (5.4, 0.0) Å."}, "sites_and_saddles_in_r²SCAN+rVV10": {"lowest site": {"place": "a long bridge (the lattice's own site)", "nearest_neighbours_A": "2 Mo at 2.52, 1 Mo at 2.78, 1 Ta at 2.98", "height_over_the_clean_slab's_outermost_atom_A": 1.84, "most_displaced_atom_of_the_slab": "Ta, by 0.05 Å", "adatom's_Bader_charge_e": -0.29, "adatom's_Hirshfeld_moment_muB": 0.0, "change_in_the_work_function_eV": -0.17, "atoms_around_the_adatom_A": "Cu 0.00 0.00 0.00; Mo -0.78 -1.43 -1.92; Mo 1.09 1.21 -1.92; Mo -1.67 1.18 -1.88; Ta 1.94 -1.37 -1.80; Mo 0.16 -0.11 -4.05; Ta 0.15 3.74 -1.83; Ta -3.48 -1.39 -1.83"}, "saddle of the hop": {"energy_over_the_lowest_site_eV": 0.385, "place": "a short bridge", "nearest_neighbours_A": "1 Mo at 2.45, 1 Ta at 2.55", "height_over_the_clean_slab's_outermost_atom_A": 2.02, "most_displaced_atom_of_the_slab": "Mo, by 0.04 Å", "adatom's_Bader_charge_e": -0.27, "adatom's_Hirshfeld_moment_muB": 0.0, "change_in_the_work_function_eV": -0.24, "adatom's_rough_share_of_the_motion_along_the_path": 0.99, "atoms_around_the_adatom_A": "Cu 0.00 0.00 0.00; Mo -0.42 1.16 -2.12; Ta 0.52 -1.46 -2.03; Mo 2.31 1.12 -2.06; Mo -2.21 -1.42 -2.07; Mo -3.12 1.14 -2.08; Mo 3.24 -1.44 -2.08"}, "other site 1": {"energy_over_the_lowest_site_eV": 0.086, "place": "a long bridge (the lattice's own site)", "nearest_neighbours_A": "1 Mo at 2.48, 1 Ta at 2.56, 1 Mo at 2.89", "height_over_the_clean_slab's_outermost_atom_A": 1.88, "most_displaced_atom_of_the_slab": "Mo, by 0.06 Å", "adatom's_Bader_charge_e": -0.32, "adatom's_Hirshfeld_moment_muB": 0.0, "change_in_the_work_function_eV": -0.18, "atoms_around_the_adatom_A": "Cu 0.00 0.00 0.00; Mo -0.91 -1.21 -1.97; Ta 0.96 1.44 -1.89; Mo 1.84 -1.16 -1.91; Mo -1.78 1.40 -1.91; Mo 0.02 0.12 -4.11"}}, "clean_surface": {"work_function_eV": {"r²SCAN+rVV10": 4.79, "PBEsol": 4.74, "RPBE": 4.47}, "top_layer's_d_band_centre_from_the_Fermi_level_eV": {"r²SCAN+rVV10": {"Mo": -0.1, "Ta": 0.83}}}, "free_atom": {"moment_muB": {"r²SCAN+rVV10": 1.0, "PBEsol": 1.0, "RPBE": 1.0}}, "run_times": ["r²SCAN+rVV10 relaxation of a bulk metal in the DFT code (1 atoms): 9 s on 8 vCPUs (AMD EPYC).", "r²SCAN+rVV10 relaxation of a clean slab (64 atoms): 517 s on 16 vCPUs (AMD EPYC).", "search for sites and paths on the learned potential PET-MAD-S v1.6.0 (65 atoms): 279 s on 8 vCPUs (AMD EPYC).", "r²SCAN+rVV10 single points that steer the search in the DFT code, 2 runs (65 atoms): 170 to 191 s each on 16 vCPUs (AMD EPYC).", "search for sites and paths on the learned potential PET-OMat-S v1.0.0, corrected to the DFT points so far, 2 runs (65 atoms): 164 to 287 s each on 8 vCPUs (AMD EPYC).", "r²SCAN+rVV10 points that settle a minimum, and its search for lower states, in the DFT code, 2 runs (65 atoms): 435 to 664 s each on 16 vCPUs (AMD EPYC).", "r²SCAN+rVV10 points that settle a saddle, and its search for lower states, in the DFT code, 2 runs (65 atoms): 818 to 940 s each on 16 vCPUs (Intel Xeon, Intel Xeon 6975P-C).", "r²SCAN+rVV10 single point of a clean slab, with the search for lower states, in the DFT code (64 atoms): 786 s on 16 vCPUs (AMD EPYC).", "r²SCAN+rVV10 states of a free atom in the DFT code (1 atoms): 31 s on 8 vCPUs (AMD EPYC).", "r²SCAN+rVV10 single points for the adatom's vibrations in the DFT code, 2 runs (65 atoms): 218 to 326 s each on 16 vCPUs (AMD EPYC).", "PBEsol relaxation of a bulk metal in the DFT code (1 atoms): 7 s on 8 vCPUs (AMD EPYC).", "PBEsol relaxation of a clean slab, 2 runs (64 atoms): 25 to 309 s each on 16 vCPUs (AMD EPYC).", "PBEsol single point of a clean slab, with the search for lower states, in the DFT code (64 atoms): 247 s on 16 vCPUs (AMD EPYC).", "PBEsol states of a free atom in the DFT code (1 atoms): 11 s on 8 vCPUs (AMD EPYC).", "PBEsol points that settle a minimum, and its search for lower states, in the DFT code, 2 runs (65 atoms): 214 to 378 s each on 16 vCPUs (AMD EPYC, Intel Xeon).", "PBEsol points that settle a saddle, and its search for lower states, in the DFT code, 2 runs (65 atoms): 241 to 293 s each on 16 vCPUs (AMD EPYC, AMD EPYC 9R45).", "RPBE relaxation of a bulk metal in the DFT code (1 atoms): 7 s on 8 vCPUs (AMD EPYC).", "RPBE relaxation of a clean slab, 2 runs (64 atoms): 34 to 321 s each on 16 vCPUs (AMD EPYC).", "RPBE single point of a clean slab, with the search for lower states, in the DFT code (64 atoms): 302 s on 16 vCPUs (AMD EPYC).", "RPBE states of a free atom in the DFT code (1 atoms): 11 s on 8 vCPUs (AMD EPYC).", "RPBE points that settle a minimum, and its search for lower states, in the DFT code, 2 runs (65 atoms): 292 to 516 s each on 16 vCPUs (AMD EPYC, AMD EPYC 9755).", "RPBE points that settle a saddle, and its search for lower states, in the DFT code, 2 runs (65 atoms): 506 to 526 s each on 16 vCPUs (AMD EPYC, Intel Xeon)."]}